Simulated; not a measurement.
{"formula": "SrAg2Sb2", "space_group": "P4/nmm", "property": "Mössbauer parameters", "of": {"nucleus": "121Sb"}, "method": {"name": "r²SCAN+rVV10", "program": "dft", "known_error": "In our tests its isomer shifts missed 16 measured ones by 0.5 mm/s on average, and its quadrupole couplings missed 83 measured ones of various elements, three of them Sb's, by 10% in the median."}, "notes": ["The parameters are for atoms at rest. Velocities are for the γ ray of 37.13 keV. The coupling is eQVzz, for the ground level's tabulated quadrupole moment Q of −543 mb (Stone, IAEA, INDC(NDS)-0833, 2021). A site's number counts its element's sites in the structure's order.", "The isomer shift is against InSb, from the density at the nucleus by a straight line that is fitted to the measured shifts of 16 sites. In our tests that line put InSb itself at +0.47 mm/s, and not at zero. How well it ranks similar crystals hasn't been tested.", "Spin–orbit coupling is left out, which can move the gradients at and beside Sb. In our tests it moved some heavy elements' by next to nothing, and Bi's in Bi₂Se₃ by over half."], "caution": "Some of these results are doubtful; see the notes after them.", "values": {"sites": {"Sb1": {"isomer_shift_mm_per_s": -2.11, "quadrupole_coupling_mm_per_s": 10.74, "Vzz_1e21_V_per_m2": -24.5, "asymmetry": 0.0, "Vzz_axis": "along c"}, "Sb2": {"isomer_shift_mm_per_s": 1.46, "quadrupole_coupling_mm_per_s": -1.69, "Vzz_1e21_V_per_m2": 3.86, "asymmetry": 0.0, "Vzz_axis": "along c (towards a neighbouring Ag)"}}, "mean_isomer_shift_mm_per_s": -0.33}, "structure": {"origin_choice": 2, "cell": {"a": 4.647, "c": 11.916}, "sites": [["Sr", "2c", 0.25, 0.25, 0.2371], ["Ag", "2a", 0.75, 0.25, 0], ["Ag", "2c", 0.25, 0.25, 0.6399], ["Sb", "2b", 0.75, 0.25, 0.5], ["Sb", "2c", 0.25, 0.25, 0.8638]], "relaxed_in": "r²SCAN+rVV10", "starting_structure": "a calculated one from the Open Quantum Materials Database"}, "ground_state": {"method": "r²SCAN+rVV10", "program": "dft", "energy_above_hull_meV_per_atom": 31, "magnetic_order": "none"}, "notes_on_the_results": {"notes": ["At Sb2, a coarser mesh of k-points changes the quadrupole coupling by 0.15 mm/s.", "By Löwdin's projections, Sb1's valence shell holds 1.76 s and 3.57 p electrons, of which the p orbital along the axis of Vzz holds 1.41 electrons, and the two across it 1.08 each on average; Sb2's valence shell holds 1.57 s and 4.08 p electrons, of which the p orbital along the axis of Vzz holds 1.34 electrons, and the two across it 1.37 each on average. These counts move charge from anions to cations, so they compare only between sites with like neighbours, and to about 0.03 electron. In our tests such counts followed large changes of a gradient, but not always those of about 10%. In a few test crystals an s electron was worth about −19 mm/s of shift, and a p electron +1.", "The remaining notes are on the crystal's structure and ground state.", "The crystal's relaxation began in space group P2_1/m with 10 atoms in the primitive cell, and ended within 0.03 Å of the higher symmetry of space group P4/nmm."]}, "run_times": {"this_property": ["r²SCAN+rVV10 single point with electric field gradients, 2 runs (10 atoms): 22 s (720 k-points) and 41 s (1,560 k-points) on 16 vCPUs (AMD EPYC).", "r²SCAN+rVV10 single point (10 atoms, 336 k-points): 23 s on 16 vCPUs (Intel Xeon).", "Together these used 23 vCPU-minutes."]}}